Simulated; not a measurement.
{"material": "amorphous SiO₂/largely crystalline HfO₂ with an oxide layer of 75% Te and 25% Sr", "family": "dipole layers between amorphous silica and largely crystalline hafnia", "design": {"dopant": "Sr", "codopant": "Te", "share": 75}, "added_cations_1e14_per_cm2": {"Sr": 1.81, "Te": 5.44}, "method": "Learned potentials made this structure. NEP89 quenched the two films, and PET-MAD relaxed them, and then, with every mass set to 25 u, melted the middle of the stack at 5000 K, held it at 3200 K for 4.5 ps, cooled it to 1400 K in 9 ps and then to 100 K, and relaxed it. r²SCAN at 500 eV (PAW, Γ point, dipole correction) then relaxed it for up to 12 steps, towards 0.12 eV/Å. Atoms tagged 0 stayed where the potentials put them, and those tagged 2 moved as one body. The undoped stacks' and crystalline oxides' values were calculated beforehand in the DFT code, with the same PAW files. A threshold shift is the vacuum step of a blank, which is the same stack with a layer of HfO₂, less this stack's.", "check_against_measurements": "This method missed its check: for six elements, differences between mean shifts were 0.32 V off, where 0.25 was allowed and predicting no change gives 0.44. That supports a large change's direction, and not its size. The other quantities are unchecked. Measured with Sr alone, in other stacks: the most negative of five caps of unknown dose (Kirsch et al., Applied Physics Letters, 2008), whose shifts were 0.25 to 0.6 V in size (Sivasubramani et al., VLSI Symposium 2007). No measured shift was compared for Te.", "limits": "There is no silicon channel, gate metal or fixed charge, and the layer was put at the interface by hand. The potentials have no explicit long-range electrostatics. PET-MAD's energies favour large dipoles more than r²SCAN's do, so it probably exaggerates differences between layers. The slab's free faces can set its gap. The melt's height is fixed by an assumed volume for each oxide, which the added thickness mostly repeats.", "note": "This is one small glass. Its step scatters from glass to glass by 0.6 to 1.2 V, depending on the layer, so only the mean of many is a prediction. A state's shares are as the DFT code divides it among the atoms, and another division would give other shares.", "zero_of_the_shifts": "The blank only adds HfO₂ to HfO₂, which should shift nothing, yet its vacuum step lies 0.26 ± 0.05 V from that of the stack with no layer, for an unknown cause. So the zero of these shifts is unsure by about that much, and those from the blank were mostly more negative than the measured ones.", "threshold_shift_of_all_cells_V": {"mean": -0.873, "standard_error": 0.079, "cells": 127, "mean_from_the_stack_with_no_layer": -0.61}, "r2SCAN": {"vacuum_step_hafnia_less_silica_eV": -0.821, "slab_gap_eV": 2.76, "highest_filled_state_shares": {"O": 0.87, "Si": 0.03, "Hf": 0.01, "Sr": 0.0, "Te": 0.09}, "lowest_empty_state_shares": {"O": 0.44, "Si": 0.01, "Hf": 0.01, "Sr": 0.0, "Te": 0.54}, "threshold_shift_V": -0.796, "largest_force_left_eV_per_angstrom": 0.465, "dopants": {"Sr": {"effective_coordination_number": 5.62, "oxygen_bond_angstrom": 2.51, "share_of_its_oxygens_on_Si": 0.55, "share_of_its_oxygens_on_Hf": 0.36}, "Te": {"effective_coordination_number": 3.26, "oxygen_bond_angstrom": 1.926, "share_of_its_oxygens_on_Si": 0.33, "share_of_its_oxygens_on_Hf": 0.44}}, "Si_O_Si_bridges": 43, "oxygens_on_one_Si": 10, "O_O_bonds": 0}, "structure_from_the_learned_potentials": {"cell_angstrom": [10.5, 10.5, 30.0], "elements": "O O O O Si O Si O O O O O Si O O Si Si Si O Si Si O O O Si O Si O O Si O O O Si O O O O O Si Si O O Si O O O O O Si Si O O O O O O Si Si O Si O O O Si Si O O Si O O Si O O Hf Hf O O O O O O O O O Hf Hf O Hf O Hf Hf Hf Hf O O Hf O Hf O O O O O O O O Hf Hf O Hf Hf Hf O O O Hf O O O O O O Hf O Hf O O O O O O Hf Hf O O O Hf O O O O Hf Hf O O O O Sr O O Te O O O O Te O Sr Te Te O O Te O Te", "tags": "1011000011011110101110010000111011011111000100010111010000001110010100101121121211222112121112222122121112122222112222212112111112122121111222121111111111111111111111", "positions_angstrom": [[3.437, 7.768, 10.692], [8.443, 6.073, 7.963], [6.792, 5.938, 12.682], [4.087, 7.644, 13.297], [9.724, 2.888, 8.444], [2.887, 0.908, 8.149], [4.263, 3.494, 7.117], [10.034, 6.24, 5.953], [0.399, 0.833, 12.008], [0.393, 10.067, 14.388], [4.219, 4.968, 6.45], [9.601, 6.676, 10.392], [3.41, 1.825, 9.387], [7.675, 5.015, 10.287], [2.568, 4.674, 13.192], [7.697, 0.242, 5.974], [0.628, 2.108, 10.945], [8.454, 5.959, 6.33], [6.616, 1.116, 11.846], [1.79, 4.863, 11.834], [6.388, 5.168, 11.277], [3.634, 6.554, 8.312], [2.22, 6.694, 6.147], [7.659, 2.882, 13.562], [1.938, 1.7, 7.062], [7.77, 4.581, 5.74], [6.352, 8.117, 6.234], [4.83, 7.526, 6.09], [5.931, 3.668, 11.699], [5.674, 0.186, 10.893], [7.333, 7.709, 14.741], [3.028, 2.708, 6.361], [8.917, 8.904, 9.166], [8.941, 5.55, 9.427], [8.655, 2.882, 7.257], [9.84, 1.999, 9.884], [2.248, 9.37, 12.517], [5.224, 5.877, 10.41], [2.149, 1.908, 10.389], [6.329, 2.466, 12.689], [7.491, 9.409, 8.617], [9.236, 10.458, 5.531], [0.541, 7.594, 8.048], [0.744, 9.915, 12.798], [6.641, 9.567, 5.502], [3.904, 3.24, 8.709], [10.012, 4.357, 9.079], [6.632, 9.861, 9.904], [6.643, 8.289, 7.817], [3.726, 6.346, 9.949], [0.037, 6.604, 17.177], [4.795, 9.718, 11.813], [7.672, 0.173, 7.608], [0.803, 8.668, 10.273], [0.144, 10.117, 7.815], [0.609, 8.67, 5.647], [5.844, 3.1, 6.946], [0.024, 8.908, 8.896], [0.727, 7.261, 6.448], [7.322, 1.73, 5.422], [0.155, 7.516, 11.284], [0.711, 3.63, 11.55], [2.655, 5.223, 10.472], [1.306, 0.767, 5.89], [0.179, 10.134, 6.185], [3.665, 8.594, 12.096], [0.671, 2.4, 7.863], [10.282, 7.435, 18.571], [3.73, 6.478, 6.714], [7.495, 7.1, 5.688], [4.693, 1.16, 10.07], [7.357, 3.101, 6.328], [8.613, 3.456, 18.195], [0.523, 3.574, 19.231], [7.357, 7.163, 24.15], [1.764, 3.949, 20.685], [2.197, 0.114, 18.826], [8.505, 1.914, 24.578], [2.289, 5.823, 20.544], [8.831, 3.665, 22.765], [10.171, 5.271, 20.95], [2.13, 8.939, 20.633], [3.254, 5.41, 24.575], [0.857, 3.661, 22.572], [0.818, 8.913, 24.53], [0.753, 0.185, 20.41], [3.489, 1.721, 19.354], [8.506, 8.912, 24.578], [9.151, 3.571, 20.181], [6.105, 3.666, 22.565], [6.213, 7.203, 20.364], [6.367, 0.235, 20.417], [3.616, 8.992, 19.217], [7.357, 3.663, 24.151], [3.26, 8.917, 24.574], [6.064, 8.915, 24.519], [4.696, 8.916, 23.045], [3.292, 0.89, 15.054], [9.948, 8.914, 23.056], [3.259, 1.914, 24.574], [1.357, 5.657, 17.004], [3.576, 3.663, 22.757], [8.756, 9.127, 16.806], [9.292, 5.611, 16.981], [4.943, 8.865, 20.866], [3.581, 7.164, 22.765], [0.119, 7.522, 15.757], [4.696, 1.915, 23.044], [7.36, 0.162, 24.151], [0.815, 1.915, 24.533], [9.948, 1.914, 23.057], [2.11, 3.662, 24.155], [8.78, 9.037, 18.938], [7.478, 4.949, 20.063], [8.829, 7.167, 22.76], [6.06, 5.414, 24.522], [2.11, 7.163, 24.155], [6.107, 7.162, 22.563], [0.859, 7.166, 22.571], [4.777, 7.267, 18.851], [3.58, 0.166, 22.758], [6.029, 3.686, 18.248], [3.628, 3.677, 19.677], [2.114, 0.163, 24.156], [4.939, 1.875, 20.938], [0.975, 7.279, 20.378], [10.373, 2.825, 14.492], [7.388, 0.12, 18.585], [2.105, 1.801, 20.739], [0.812, 5.418, 24.523], [3.607, 9.461, 17.045], [8.502, 5.416, 24.574], [4.693, 5.413, 23.047], [5.756, 3.751, 20.315], [6.064, 1.916, 24.518], [7.431, 8.959, 20.51], [5.095, 5.54, 20.963], [7.498, 5.276, 17.844], [10.054, 0.04, 18.866], [8.832, 0.163, 22.765], [0.858, 0.162, 22.575], [6.107, 0.163, 22.565], [7.232, 1.954, 17.779], [9.944, 5.417, 23.05], [3.914, 6.511, 16.259], [10.073, 8.871, 20.852], [7.295, 2.185, 20.087], [5.112, 2.158, 13.705], [2.267, 6.639, 14.466], [2.279, 7.536, 18.51], [9.944, 1.873, 20.996], [4.35, 2.441, 15.445], [1.004, 6.373, 12.062], [6.714, 5.302, 15.95], [4.831, 0.208, 19.095], [8.541, 1.79, 16.197], [8.98, 1.669, 14.339], [10.217, 8.606, 12.442], [0.185, 3.393, 16.865], [3.357, 6.035, 17.951], [9.173, 8.687, 15.083], [7.451, 7.127, 18.665], [2.926, 2.002, 17.314], [2.296, 0.208, 16.669], [5.738, 1.631, 16.406], [6.017, 6.387, 14.489]]}, "structure_after_r2SCAN": {"cell_angstrom": [10.5, 10.5, 30.0], "elements": "O O O O Si O Si O O O O O Si O O Si Si Si O Si Si O O O Si O Si O O Si O O O Si O O O O O Si Si O O Si O O O O O Si Si O O O O O O Si Si O Si O O O Si Si O O Si O O Si O O Hf Hf O O O O O O O O O Hf Hf O Hf O Hf Hf Hf Hf O O Hf O Hf O O O O O O O O Hf Hf O Hf Hf Hf O O O Hf O O O O O O Hf O Hf O O O O O O Hf Hf O O O Hf O O O O Hf Hf O O O O Sr O O Te O O O O Te O Sr Te Te O O Te O Te", "tags": "1011000011011110101110010000111011011111000100010111010000001110010100101121121211222112121112222122121112122222112222212112111112122121111222121111111111111111111111", "positions_angstrom": [[3.42, 7.777, 10.618], [8.443, 6.073, 7.963], [6.619, 5.76, 12.565], [3.971, 7.631, 13.237], [9.724, 2.888, 8.444], [2.887, 0.908, 8.149], [4.263, 3.494, 7.117], [10.034, 6.24, 5.953], [0.393, 0.857, 11.952], [0.559, 10.067, 14.308], [4.219, 4.968, 6.45], [9.527, 6.696, 10.393], [3.402, 1.829, 9.385], [7.664, 4.955, 10.218], [2.504, 4.83, 13.248], [7.697, 0.242, 5.974], [0.626, 2.155, 10.937], [8.454, 5.959, 6.33], [6.522, 1.091, 11.87], [1.773, 4.915, 11.856], [6.321, 5.073, 11.112], [3.634, 6.554, 8.312], [2.22, 6.694, 6.147], [7.291, 2.928, 13.51], [1.938, 1.7, 7.062], [7.77, 4.581, 5.74], [6.352, 8.117, 6.234], [4.83, 7.526, 6.09], [5.81, 3.566, 11.376], [5.651, 0.153, 10.875], [6.798, 7.723, 14.308], [3.028, 2.708, 6.361], [8.916, 8.902, 9.158], [8.935, 5.542, 9.416], [8.655, 2.882, 7.257], [9.829, 2.022, 9.887], [2.239, 9.383, 12.379], [5.223, 5.892, 10.277], [2.14, 1.951, 10.373], [6.038, 2.486, 12.548], [7.491, 9.409, 8.617], [9.236, 10.458, 5.531], [0.541, 7.594, 8.048], [0.766, 9.951, 12.705], [6.641, 9.567, 5.502], [3.904, 3.24, 8.709], [10.012, 4.357, 9.079], [6.646, 9.861, 9.904], [6.643, 8.289, 7.817], [3.706, 6.342, 9.921], [-0.537, 6.633, 16.8], [4.819, 9.649, 11.787], [7.672, 0.173, 7.608], [0.786, 8.673, 10.269], [0.144, 10.117, 7.815], [0.609, 8.67, 5.647], [5.844, 3.1, 6.946], [0.024, 8.908, 8.896], [0.727, 7.261, 6.448], [7.322, 1.73, 5.422], [0.085, 7.551, 11.268], [0.721, 3.666, 11.558], [2.657, 5.232, 10.494], [1.306, 0.767, 5.89], [0.179, 10.134, 6.185], [3.636, 8.59, 12.013], [0.671, 2.4, 7.863], [9.7, 7.484, 18.173], [3.73, 6.478, 6.714], [7.495, 7.1, 5.688], [4.654, 1.109, 10.056], [7.357, 3.101, 6.328], [8.105, 3.421, 17.817], [0.023, 3.675, 18.873], [6.738, 7.233, 23.724], [1.282, 4.001, 20.324], [1.602, 0.275, 18.406], [7.886, 1.983, 24.152], [1.737, 5.905, 20.186], [8.212, 3.734, 22.339], [9.576, 5.398, 20.526], [1.499, 9.013, 20.166], [2.636, 5.479, 24.15], [0.238, 3.73, 22.146], [0.199, 8.982, 24.105], [0.181, 0.263, 19.968], [2.909, 1.789, 18.884], [7.887, 8.981, 24.152], [8.641, 3.63, 19.792], [5.487, 3.735, 22.14], [5.539, 7.321, 19.978], [5.71, 0.262, 19.988], [2.906, 9.126, 18.703], [6.738, 3.733, 23.726], [2.642, 8.986, 24.148], [5.446, 8.984, 24.093], [4.078, 8.985, 22.619], [2.771, 1.143, 14.58], [9.33, 8.983, 22.63], [2.641, 1.983, 24.148], [0.829, 5.782, 16.523], [2.958, 3.733, 22.331], [7.842, 8.873, 16.548], [8.779, 5.566, 16.716], [4.271, 8.981, 20.417], [2.962, 7.234, 22.339], [-0.642, 7.532, 15.37], [4.077, 1.985, 22.619], [6.741, 0.232, 23.725], [0.197, 1.984, 24.107], [9.329, 1.984, 22.631], [1.491, 3.732, 23.729], [8.176, 9.049, 18.638], [6.952, 4.865, 19.7], [8.21, 7.236, 22.334], [5.441, 5.484, 24.096], [1.491, 7.233, 23.73], [5.488, 7.232, 22.138], [0.24, 7.236, 22.145], [4.156, 7.404, 18.414], [2.961, 0.236, 22.332], [5.495, 3.724, 17.84], [3.085, 3.744, 19.289], [1.496, 0.233, 23.731], [4.327, 1.904, 20.51], [0.367, 7.302, 19.981], [10.013, 2.8, 14.242], [6.804, 0.104, 18.218], [1.54, 1.882, 20.335], [0.194, 5.487, 24.097], [2.634, 9.496, 16.419], [7.884, 5.486, 24.149], [4.075, 5.483, 22.621], [5.195, 3.769, 19.916], [5.445, 1.986, 24.092], [6.798, 9.01, 20.179], [4.54, 5.598, 20.515], [6.969, 5.254, 17.541], [9.462, 0.028, 18.437], [8.214, 0.233, 22.34], [0.24, 0.232, 22.15], [5.489, 0.232, 22.139], [6.729, 1.933, 17.421], [9.325, 5.486, 22.625], [3.532, 6.473, 15.963], [9.462, 8.912, 20.453], [6.669, 2.17, 19.654], [4.687, 2.315, 13.38], [1.858, 6.981, 14.384], [1.686, 7.555, 18.095], [9.351, 1.908, 20.567], [3.9, 2.598, 15.159], [0.947, 6.41, 12.007], [6.341, 5.298, 15.603], [4.225, 0.265, 18.58], [8.126, 1.628, 15.886], [8.621, 1.66, 14.072], [10.181, 8.661, 12.422], [-0.255, 3.485, 16.543], [2.85, 6.094, 17.631], [8.363, 8.661, 14.853], [6.836, 7.077, 18.4], [2.555, 2.182, 16.856], [1.577, 0.447, 15.996], [5.277, 1.659, 16.005], [5.536, 6.229, 14.158]]}, "run_times": ["melt and quench of 2 cells with the learned potential PET-MAD, 64 runs (166 atoms): 2,461 to 4,590 s each on 4 vCPUs (AMD EPYC, Intel Xeon).", "r²SCAN relaxation, 128 runs (166 atoms): 135 to 1,340 s each on 16 vCPUs (AMD EPYC, Intel Xeon).", "HSE06 single point, 3 runs (166 atoms): 553 to 999 s each on 16 vCPUs (AMD EPYC, Intel Xeon)."]}